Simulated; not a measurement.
{"material": "amorphous SiO₂/largely crystalline HfO₂ with an oxide layer of 75% Sr and 25% Mo", "family": "dipole layers between amorphous silica and largely crystalline hafnia", "design": {"dopant": "Sr", "codopant": "Mo", "share": 25}, "added_cations_1e14_per_cm2": {"Mo": 1.81, "Sr": 5.44}, "method": "Learned potentials made this structure. NEP89 quenched the two films, and PET-MAD relaxed them, and then, with every mass set to 25 u, melted the middle of the stack at 5000 K, held it at 3200 K for 4.5 ps, cooled it to 1400 K in 9 ps and then to 100 K, and relaxed it. r²SCAN at 500 eV (PAW, Γ point, dipole correction) then relaxed it for up to 12 steps, towards 0.12 eV/Å. Atoms tagged 0 stayed where the potentials put them, and those tagged 2 moved as one body. The undoped stacks' and crystalline oxides' values were calculated beforehand in the DFT code, with the same PAW files. A threshold shift is the vacuum step of a blank, which is the same stack with a layer of HfO₂, less this stack's.", "check_against_measurements": "This method missed its check: for six elements, differences between mean shifts were 0.32 V off, where 0.25 was allowed and predicting no change gives 0.44. That supports a large change's direction, and not its size. The other quantities are unchecked. No measured shift was compared for Mo. Measured with Sr alone, in other stacks: the most negative of five caps of unknown dose (Kirsch et al., Applied Physics Letters, 2008), whose shifts were 0.25 to 0.6 V in size (Sivasubramani et al., VLSI Symposium 2007).", "limits": "There is no silicon channel, gate metal or fixed charge, and the layer was put at the interface by hand. The potentials have no explicit long-range electrostatics. PET-MAD's energies favour large dipoles more than r²SCAN's do, so it probably exaggerates differences between layers. The slab's free faces can set its gap. The melt's height is fixed by an assumed volume for each oxide, which the added thickness mostly repeats.", "note": "This is one small glass. Its step scatters from glass to glass by 0.6 to 1.2 V, depending on the layer, so only the mean of many is a prediction. A state's shares are as the DFT code divides it among the atoms, and another division would give other shares.", "zero_of_the_shifts": "The blank only adds HfO₂ to HfO₂, which should shift nothing, yet its vacuum step lies 0.26 ± 0.05 V from that of the stack with no layer, for an unknown cause. So the zero of these shifts is unsure by about that much, and those from the blank were mostly more negative than the measured ones.", "threshold_shift_of_all_cells_V": {"mean": -0.851, "standard_error": 0.081, "cells": 127, "mean_from_the_stack_with_no_layer": -0.588}, "r2SCAN": {"vacuum_step_hafnia_less_silica_eV": -0.02, "slab_gap_eV": 2.89, "highest_filled_state_shares": {"O": 0.95, "Si": 0.0, "Hf": 0.05, "Sr": 0.0, "Mo": 0.0}, "lowest_empty_state_shares": {"O": 0.39, "Si": 0.0, "Hf": 0.02, "Sr": 0.02, "Mo": 0.57}, "threshold_shift_V": -1.349, "largest_force_left_eV_per_angstrom": 0.103, "dopants": {"Mo": {"effective_coordination_number": 4.11, "oxygen_bond_angstrom": 1.808, "share_of_its_oxygens_on_Si": 0.0, "share_of_its_oxygens_on_Hf": 0.44}, "Sr": {"effective_coordination_number": 5.22, "oxygen_bond_angstrom": 2.502, "share_of_its_oxygens_on_Si": 0.35, "share_of_its_oxygens_on_Hf": 0.52}}, "Si_O_Si_bridges": 45, "oxygens_on_one_Si": 6, "O_O_bonds": 0}, "structure_from_the_learned_potentials": {"cell_angstrom": [10.5, 10.5, 30.0], "elements": "O O Si O O O O Si Si O O Si O O O Si O O Si Si Si O O Si O O O Si O O Si Si O O O O O Si Si O O O Si Si O O Si O O Si O O O O O O O O O Si O Si Si O O O O Si Si O O Si Hf O O O Hf Hf O O O Hf O Hf O Hf Hf O O Hf Hf O O O O Hf O O O O Hf Hf O Hf Hf O O O O O O O O O Hf Hf Hf Hf O O O O O Hf O O Hf O O O O Hf O O O Hf Hf O O O Hf O O O Sr Sr O O O O Sr O Sr O O Mo Mo Sr Sr O O O O O", "tags": "10001011101011000110110111110011001110110101000100010101111001010000100011221212111121222222212221121212211211221112122212211111111212221122122111111111111111111111", "positions_angstrom": [[1.334, 1.742, 12.607], [0.514, 7.755, 8.265], [7.578, 5.099, 6.303], [5.448, 2.96, 7.657], [1.36, 1.21, 10.084], [6.96, 9.418, 6.086], [5.83, 0.132, 12.298], [8.463, 2.218, 11.736], [2.775, 0.459, 9.776], [1.35, 4.02, 5.719], [9.777, 9.52, 14.521], [0.034, 3.964, 6.703], [1.85, 3.658, 10.836], [3.725, 9.544, 13.635], [3.249, 5.728, 5.949], [6.077, 6.374, 8.557], [7.47, 6.648, 5.729], [9.887, 6.342, 10.07], [0.974, 2.344, 11.165], [3.808, 7.034, 6.713], [7.356, 4.785, 12.935], [5.898, 4.705, 12.182], [5.039, 7.69, 5.884], [7.355, 10.136, 12.13], [0.846, 5.702, 12.151], [7.73, 9.864, 10.552], [7.599, 1.963, 10.368], [4.99, 5.069, 10.922], [6.71, 7.757, 7.99], [0.316, 5.029, 7.895], [7.877, 0.605, 9.493], [2.351, 2.207, 13.887], [4.504, 6.445, 8.087], [2.979, 3.756, 7.79], [8.56, 5.666, 12.232], [3.415, 10.48, 11.192], [9.912, 2.71, 11.204], [4.164, 3.02, 8.614], [9.889, 6.392, 11.685], [7.625, 8.837, 13.06], [4.05, 3.232, 5.466], [1.929, 6.037, 9.738], [5.555, 2.891, 6.051], [9.03, 8.347, 13.763], [9.461, 0.794, 8.897], [3.743, 1.508, 9.023], [9.966, 0.881, 7.368], [3.813, 1.66, 13.249], [0.534, 10.145, 7.055], [2.902, 4.169, 6.199], [2.411, 9.718, 8.794], [5.919, 6.163, 10.145], [6.595, 4.036, 5.539], [8.831, 7.141, 14.807], [0.008, 2.388, 7.091], [7.87, 3.268, 12.766], [5.3, 6.946, 15.612], [3.575, 5.557, 11.644], [1.725, 1.303, 15.038], [0.559, 6.25, 8.906], [9.084, 4.483, 6.138], [4.237, 0.188, 12.64], [1.488, 8.949, 7.709], [4.591, 3.864, 9.936], [8.576, 0.774, 6.558], [6.12, 1.372, 5.876], [6.996, 5.216, 7.838], [7.029, 0.372, 6.812], [2.064, 5.221, 11.132], [2.605, 8.134, 6.823], [6.599, 0.377, 8.436], [6.583, 7.89, 6.366], [7.168, 6.68, 15.923], [0.14, 10.166, 18.507], [6.585, 5.435, 24.526], [1.666, 0.187, 22.72], [4.037, 3.586, 20.33], [2.777, 8.934, 23.001], [0.238, 1.888, 20.063], [9.443, 3.686, 22.521], [7.068, 8.483, 17.084], [1.769, 5.633, 18.259], [5.164, 3.24, 15.848], [9.881, 3.572, 20.523], [4.142, 1.937, 24.49], [1.611, 8.94, 19.215], [0.19, 0.184, 24.107], [4.196, 0.188, 22.526], [9.391, 1.937, 24.481], [2.78, 1.937, 23.01], [8.027, 5.435, 22.998], [9.39, 5.44, 24.477], [6.586, 8.93, 24.526], [8.306, 1.907, 20.917], [1.334, 1.935, 24.534], [5.441, 0.182, 24.111], [4.193, 3.684, 22.526], [8.438, 7.11, 18.945], [5.393, 1.138, 18.369], [6.912, 3.683, 22.719], [4.225, 7.331, 20.385], [5.44, 7.182, 24.104], [0.534, 7.286, 18.679], [5.441, 3.683, 24.111], [8.028, 1.934, 23.003], [7.926, 0.149, 18.984], [3.43, 5.476, 20.881], [1.663, 3.685, 22.72], [2.794, 3.904, 18.753], [5.914, 6.824, 19.43], [9.44, 7.184, 22.514], [6.913, 0.184, 22.716], [8.341, 5.417, 20.907], [3.03, 7.3, 18.8], [9.62, 0.15, 20.263], [0.188, 3.685, 24.109], [6.96, 2.082, 19.358], [2.777, 5.437, 23.004], [1.332, 5.438, 24.528], [9.444, 0.189, 22.519], [7.589, 5.19, 17.167], [4.191, 7.182, 22.52], [6.585, 1.931, 24.53], [7.112, 8.684, 19.139], [10.464, 4.518, 17.406], [6.356, 0.474, 15.539], [4.176, 0.32, 20.293], [5.469, 1.867, 20.7], [2.95, 1.939, 20.869], [8.525, 3.62, 19.021], [6.933, 5.301, 14.359], [0.188, 7.184, 24.101], [2.987, 8.963, 20.895], [1.66, 7.185, 22.709], [4.143, 8.933, 24.476], [8.027, 8.934, 22.996], [7.278, 5.381, 19.162], [8.278, 8.867, 20.837], [6.911, 7.184, 22.709], [1.334, 8.932, 24.526], [9.825, 7.074, 20.382], [9.392, 8.936, 24.471], [4.141, 5.438, 24.481], [0.415, 5.26, 20.221], [1.739, 1.726, 17.675], [4.294, 5.07, 14.632], [8.445, 0.798, 12.54], [3.86, 0.922, 16.38], [2.313, 3.792, 14.03], [2.215, 5.83, 16.4], [4.603, 9.107, 15.912], [5.405, 9.184, 20.07], [0.52, 5.232, 14.919], [9.991, 7.831, 12.475], [9.909, 1.954, 16.958], [9.008, 3.462, 16.924], [5.444, 1.652, 16.511], [8.697, 10.4, 16.552], [1.293, 9.946, 13.481], [5.846, 3.967, 19.395], [0.308, 8.917, 20.748], [2.939, 10.412, 18.75], [9.024, 3.835, 15.235], [7.356, 2.386, 17.241]]}, "structure_after_r2SCAN": {"cell_angstrom": [10.5, 10.5, 30.0], "elements": "O O Si O O O O Si Si O O Si O O O Si O O Si Si Si O O Si O O O Si O O Si Si O O O O O Si Si O O O Si Si O O Si O O Si O O O O O O O O O Si O Si Si O O O O Si Si O O Si Hf O O O Hf Hf O O O Hf O Hf O Hf Hf O O Hf Hf O O O O Hf O O O O Hf Hf O Hf Hf O O O O O O O O O Hf Hf Hf Hf O O O O O Hf O O Hf O O O O Hf O O O Hf Hf O O O Hf O O O Sr Sr O O O O Sr O Sr O O Mo Mo Sr Sr O O O O O", "tags": "10001011101011000110110111110011001110110101000100010101111001010000100011221212111121222222212221121212211211221112122212211111111212221122122111111111111111111111", "positions_angstrom": [[1.463, 1.794, 12.687], [0.514, 7.755, 8.265], [7.578, 5.099, 6.303], [5.448, 2.96, 7.657], [1.42, 1.116, 10.207], [6.96, 9.418, 6.086], [6.003, 0.018, 12.218], [8.551, 2.141, 11.742], [2.834, 0.418, 9.8], [1.35, 4.02, 5.719], [10.062, 9.411, 14.375], [0.034, 3.964, 6.703], [1.931, 3.604, 10.769], [3.958, 9.405, 13.588], [3.249, 5.728, 5.949], [6.077, 6.374, 8.557], [7.47, 6.648, 5.729], [9.897, 6.266, 10.04], [1.064, 2.316, 11.231], [3.808, 7.034, 6.713], [7.461, 4.695, 12.915], [5.981, 4.682, 12.186], [5.039, 7.69, 5.884], [7.525, 10.024, 12.098], [0.912, 5.586, 12.109], [7.842, 9.782, 10.499], [7.65, 1.908, 10.39], [5.054, 5.038, 10.937], [6.71, 7.757, 7.99], [0.316, 5.029, 7.895], [7.897, 0.566, 9.495], [2.617, 2.067, 13.91], [4.504, 6.445, 8.087], [2.979, 3.756, 7.79], [8.631, 5.552, 12.153], [3.545, 10.356, 11.148], [9.997, 2.671, 11.234], [4.164, 3.02, 8.614], [9.959, 6.281, 11.65], [7.817, 8.736, 13.029], [4.05, 3.232, 5.466], [1.949, 6.028, 9.706], [5.555, 2.891, 6.051], [9.254, 8.251, 13.67], [9.461, 0.794, 8.897], [3.743, 1.508, 9.023], [9.966, 0.881, 7.368], [4.006, 1.538, 13.131], [0.534, 10.145, 7.055], [2.902, 4.169, 6.199], [2.411, 9.718, 8.794], [5.941, 6.155, 10.141], [6.595, 4.036, 5.539], [9.143, 7.009, 14.677], [0.008, 2.388, 7.091], [7.908, 3.158, 12.771], [5.703, 6.869, 15.802], [3.625, 5.532, 11.599], [2.097, 1.015, 14.984], [0.559, 6.25, 8.906], [9.084, 4.483, 6.138], [4.428, 0.053, 12.584], [1.488, 8.949, 7.709], [4.645, 3.846, 9.927], [8.576, 0.774, 6.558], [6.12, 1.372, 5.876], [6.996, 5.216, 7.838], [7.029, 0.372, 6.812], [2.132, 5.17, 11.073], [2.605, 8.134, 6.823], [6.599, 0.377, 8.436], [6.583, 7.89, 6.366], [7.58, 6.532, 15.934], [0.87, 9.923, 18.422], [7.359, 5.139, 24.41], [2.44, -0.109, 22.604], [4.745, 3.301, 20.202], [3.551, 8.638, 22.886], [0.96, 1.641, 19.945], [10.217, 3.39, 22.406], [7.716, 8.318, 17.03], [2.426, 5.384, 18.189], [5.93, 3.156, 15.798], [10.571, 3.311, 20.399], [4.917, 1.641, 24.375], [2.321, 8.654, 19.11], [0.964, -0.112, 23.992], [4.97, -0.108, 22.41], [10.165, 1.641, 24.366], [3.554, 1.641, 22.895], [8.801, 5.138, 22.883], [10.164, 5.144, 24.362], [7.36, 8.634, 24.411], [9.045, 1.639, 20.795], [2.108, 1.639, 24.418], [6.215, -0.114, 23.995], [4.967, 3.388, 22.411], [9.133, 6.835, 18.836], [6.061, 0.886, 18.215], [7.686, 3.387, 22.604], [4.941, 7.047, 20.279], [6.214, 6.886, 23.989], [1.21, 7.045, 18.572], [6.215, 3.387, 23.996], [8.803, 1.638, 22.888], [8.637, -0.115, 18.906], [4.157, 5.18, 20.768], [2.437, 3.389, 22.605], [3.503, 3.655, 18.61], [6.619, 6.552, 19.322], [10.214, 6.888, 22.399], [7.687, -0.112, 22.601], [9.085, 5.128, 20.79], [3.718, 6.986, 18.719], [10.352, -0.113, 20.165], [0.962, 3.389, 23.994], [7.666, 1.795, 19.251], [3.551, 5.141, 22.889], [2.106, 5.142, 24.412], [10.218, -0.107, 22.404], [8.184, 4.993, 17.065], [4.965, 6.886, 22.405], [7.36, 1.635, 24.415], [7.822, 8.414, 19.058], [11.051, 4.346, 17.276], [6.836, 0.283, 15.382], [4.9, 0.023, 20.141], [6.206, 1.544, 20.581], [3.681, 1.628, 20.711], [9.2, 3.349, 18.89], [7.165, 5.231, 14.353], [0.962, 6.888, 23.986], [3.714, 8.694, 20.764], [2.434, 6.889, 22.594], [4.917, 8.637, 24.361], [8.801, 8.638, 22.881], [7.973, 5.104, 19.066], [9.037, 8.574, 20.723], [7.685, 6.888, 22.593], [2.109, 8.636, 24.411], [10.521, 6.822, 20.272], [10.166, 8.64, 24.356], [4.915, 5.142, 24.366], [1.126, 4.982, 20.057], [2.342, 1.445, 17.667], [4.633, 4.938, 14.892], [8.602, 0.699, 12.491], [4.398, 1.003, 16.263], [2.661, 3.633, 14.175], [2.742, 5.712, 16.316], [4.912, 9.042, 15.963], [6.128, 8.895, 20.003], [0.936, 5.206, 14.904], [10.121, 7.755, 12.326], [10.558, 1.781, 16.81], [9.628, 3.262, 16.788], [6.063, 1.525, 16.394], [9.193, 10.303, 16.447], [1.542, 9.854, 13.29], [6.547, 3.684, 19.305], [1.044, 8.655, 20.652], [3.713, 10.029, 18.519], [9.563, 3.661, 15.096], [8.018, 2.113, 17.117]]}, "run_times": ["melt and quench of 2 cells with the learned potential PET-MAD, 64 runs (164 atoms): 2,013 to 4,847 s each on 4 vCPUs (AMD EPYC, Intel Xeon).", "r²SCAN relaxation, 128 runs (164 atoms): 104 to 1,006 s each on 16 vCPUs (AMD EPYC, Intel Xeon).", "HSE06 single point, 4 runs (164 atoms): 482 to 941 s each on 16 vCPUs (AMD EPYC, Intel Xeon)."]}